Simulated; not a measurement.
{"material": "Zr₃Ga₂ on H-terminated diamond(001)", "family": "contacts to diamond", "design": {"semiconductor": "diamond", "face": "(001)", "contact": "Zr3Ga2", "termination": "H"}, "name": "Zr₃Ga₂ on H-terminated diamond(001)", "semiconductor": "diamond", "semiconductor_face": "(001)", "contact": "Zr3Ga2", "contact_structure": "relaxed from COD 1522710", "contact_space_group": "P4/mbm", "spin": "none, so any magnetic order is left out", "terminating_element": "H", "segregated_element": null, "method": "Periodic cells of alternating semiconductor and contact, each with two interfaces and its own orientation of the contact, which takes the strain. The learned potential PET-MAD chose each cell's endings and arrangement. Our DFT code then relaxed all but the semiconductor's middle in r²SCAN (PAW, 480 eV). A barrier joins r²SCAN's Fermi level to the bulk's HSE06 band edges through the electrostatic potential in that middle, with spin–orbit coupling in the valence edge. It and the interface energy are means of the cell's two interfaces. The interface energy is against the bulk semiconductor and the strained contact, whose strain energy is the learned potential's, at the chemical potentials given, which are in the middle of any range that is left free, and against the pure element for any added atoms. That with no reservoir has each cell at the potentials that favour it least, of those that the two crystals allow. A relaxation has settled once its forces are under 0.12 eV/Å and the next step promises under 0.03 eV, or once they are under 0.35 eV/Å and two steps have gained under 0.03 eV.", "check_against_measurements": {"summary": "This method failed its comparison with measurements on such contacts. Against published hole barriers of 38 contacts on bare or terminated diamond, it was 0.62 eV off (root mean square), and 0.31 eV too high on average. The difference between two contacts or terminations was 0.66 eV off, which ties with the 0.67 eV of predicting none. Compounds and interface energies are unchecked. That comparison came before terminated faces were made to keep their order, and a rerun of most of those cases was no better. The calculated gap is 5.30 eV, against a measured 5.47 (as quoted by Baumann and Nemanich, Journal of Applied Physics 83, 2072, 1998). So these values are this method's, and aren't known to be a real contact's.", "properties": {}}, "notes": ["every interface is clean and at 0 K; the search lets the outer 3 to 4 Å of each crystal mix, which for a reactive metal can take up most or all of the contact, as that may be only 11 Å thick", "the search is short and can miss the lowest arrangement, and the barriers have no image lowering or band bending", "the k-mesh is shifted to leave out the zone's centre, so states at a band's very edge aren't sampled; a negative barrier means that the Fermi level lies in the band, and its size is rough", "VASP supplied the band edges' small steps from the k-mesh to the true extrema, and the spin–orbit shift", "each face has one terminating atom for each of its outer atoms, and the search favoured arrangements that keep that layer on it under the contact"], "caution": "Some of these results are doubtful; see the notes after them.", "electron_barrier_eV": 4.51, "hole_barrier_eV": 0.79, "hse06_band_gap_eV": 5.3, "interface_energy_J_per_m2": 1.97, "interface_energy_with_no_reservoir_J_per_m2": 2.22, "values_are": "means over the cells", "cells_without_a_result": 0, "barrier_standard_error_eV": 0.38, "barrier_standard_error_is": "from these cells' scatter", "chemical_potentials_against_the_elements_eV": {"C": 0.0, "Zr": -0.52, "Ga": -0.78}, "cells": [{"contact_face": "(100)", "contact_strains_percent": [-2.9, -3.9], "area_angstrom2": 50.7, "formula": "C184H16Ga16Zr22", "electron_barrier_eV": 4.89, "hole_barrier_eV": 0.4, "interface_energy_J_per_m2": 1.91, "k_mesh": [4, 4, 1], "largest_force_eV_per_angstrom": 0.335, "relaxation_settled": true, "thickest_mixed_layer_angstrom": 0.0, "contact_atoms": 38, "contact_atoms_over_3.6_angstrom_from_the_semiconductors": 38, "structure_from_the_learned_potential": {"lattice_angstrom": [[5.035, 5.035, 0.0], [-5.035, 5.035, 0.0], [1.197, 3.524, 40.107]], "species": ["Zr", "Zr", "Ga", "Ga", "Zr", "Zr", "Zr", "Zr", "Ga", "Ga", "H", "H", "H", "H", "H", "H", "H", "H", "C", "C", "C", "C", "C", "C", "C", "C", "C", "C", "C", "C", "C", "C", "C", "C", "C", "C", "C", "C", "C", "C", "C", "C", "C", "C", "C", "C", "C", "C", "C", "C", "C", "C", "C", "C", "C", "C", "C", "C", "C", "C", "C", "C", "C", "C", "C", "C", "C", "C", "C", "C", "C", "C", "C", "C", "C", "C", "C", "C", "C", "C", "C", "C", "C", "C", "C", "C", "C", "C", "C", "C", "C", "C", "C", "C", "C", "C", "C", "C", "C", "C", "C", "C", "C", "C", "C", "C", "C", "C", "C", "C", "C", "C", "C", "C", "C", "C", "C", "C", "C", "C", "C", "C", "C", "C", "C", "C", "C", "C", "C", "C", "C", "C", "C", "C", "C", "C", "C", "C", "C", "C", "C", "C", "C", "C", "C", "C", "C", "C", "C", "C", "C", "C", "C", "C", "C", "C", "C", "C", "C", "C", "C", "C", "C", "C", "C", "C", "C", "C", "C", "C", "C", "C", "C", "C", "C", "C", "C", "C", "C", "C", "C", "C", "C", "C", "C", "C", "C", "C", "C", "C", "C", "C", "C", "C", "C", "C", "C", "C", "C", "C", "C", "C", "H", "H", "H", "H", "H", "H", "H", "H", "Ga", "Ga", "Zr", "Zr", "Zr", "Zr", "Ga", "Ga", "Zr", "Zr", "Ga", "Ga", "Zr", "Zr", "Zr", "Zr", "Ga", "Ga", "Zr", "Zr", "Ga", "Ga", "Zr", "Zr", "Zr", "Zr", "Ga", "Ga"], "cartesian_positions_angstrom": [[-1.326, 5.297, -16.266], [1.172, 2.8, -16.262], [0.6, 7.174, -15.359], [3.056, 4.717, -15.357], [-4.23, 4.926, -14.96], [-1.687, 2.43, -14.873], [-1.663, 7.486, -13.946], [0.787, 4.907, -13.883], [-1.931, 4.806, -13.438], [0.688, 2.192, -13.427], [-0.01, 6.246, -10.729], [0.015, 8.836, -10.731], [2.525, 6.269, -10.736], [-2.509, 3.787, -10.72], [2.52, 3.78, -10.728], [-2.523, 6.251, -10.724], [0.003, 1.248, -10.714], [-0.003, 3.783, -10.711], [2.526, 5.837, -9.727], [2.529, 4.22, -9.723], [0.006, 9.257, -9.719], [-0.0, 5.828, -9.716], [-2.508, 4.214, -9.715], [-2.511, 5.83, -9.714], [0.004, 0.804, -9.716], [0.006, 4.218, -9.708], [1.266, 6.191, -8.914], [1.27, 3.865, -8.907], [-1.256, 6.189, -8.897], [-3.771, 3.854, -8.907], [-1.254, 3.857, -8.9], [3.782, 3.86, -8.906], [-3.769, 6.188, -8.904], [3.781, 6.194, -8.908], [1.258, 7.539, -8.095], [-1.259, 2.504, -8.09], [1.259, 2.509, -8.093], [-1.258, 7.545, -8.09], [1.265, 5.03, -7.917], [-1.25, 5.02, -7.913], [3.774, 5.028, -7.919], [-3.775, 5.02, -7.916], [2.513, 7.544, -7.172], [-2.518, 7.547, -7.167], [0.003, 2.51, -7.167], [0.003, 7.544, -7.171], [0.01, 5.027, -7.067], [-2.516, 5.023, -7.068], [2.519, 5.028, -7.066], [5.033, 5.028, -7.071], [-2.523, 3.75, -6.224], [-2.519, 6.301, -6.231], [2.514, 3.754, -6.226], [2.514, 6.302, -6.226], [0.002, 3.752, -6.229], [0.001, 8.792, -6.23], [-0.0, 1.264, -6.231], [0.002, 6.302, -6.223], [1.258, 1.266, -5.342], [-1.258, 3.756, -5.347], [1.257, 3.762, -5.336], [1.254, 8.797, -5.335], [-1.261, 6.306, -5.34], [-1.262, 8.789, -5.342], [-1.259, 1.268, -5.346], [1.26, 6.302, -5.333], [-1.258, 5.029, -4.454], [1.263, 5.032, -4.446], [3.779, 5.032, -4.457], [-3.78, 5.032, -4.452], [1.258, 2.508, -4.444], [1.262, 7.55, -4.443], [-1.258, 2.515, -4.449], [-1.262, 7.545, -4.443], [0.0, 0.0, -3.561], [0.0, 2.518, -3.561], [-2.518, 2.518, -3.561], [-2.518, 5.036, -3.561], [2.518, 2.518, -3.561], [2.518, 5.036, -3.561], [0.0, 5.036, -3.561], [0.0, 7.553, -3.561], [0.0, 1.259, -2.67], [0.0, 3.777, -2.67], [-2.518, 3.777, -2.67], [-2.518, 6.294, -2.67], [2.518, 3.777, -2.67], [2.518, 6.294, -2.67], [0.0, 6.294, -2.67], [0.0, 8.812, -2.67], [-3.777, 3.777, -1.78], [1.259, 1.259, -1.78], [-1.259, 1.259, -1.78], [-1.259, 3.777, -1.78], [-1.259, 6.294, -1.78], [3.777, 3.777, -1.78], [1.259, 3.777, -1.78], [1.259, 6.294, -1.78], [-3.777, 5.036, -0.89], [1.259, 2.518, -0.89], [-1.259, 2.518, -0.89], [-1.259, 5.036, -0.89], [-1.259, 7.553, -0.89], [3.777, 5.036, -0.89], [1.259, 5.036, -0.89], [1.259, 7.553, -0.89], [-2.518, 2.518, 0.0], [-2.518, 5.036, 0.0], [0.0, 0.0, 0.0], [0.0, 2.518, 0.0], [0.0, 5.036, 0.0], [0.0, 7.553, 0.0], [2.518, 2.518, 0.0], [2.518, 5.036, 0.0], [-2.518, 3.777, 0.89], [-2.518, 6.294, 0.89], [0.0, 1.259, 0.89], [0.0, 3.777, 0.89], [0.0, 6.294, 0.89], [0.0, 8.812, 0.89], [2.518, 3.777, 0.89], [2.518, 6.294, 0.89], [-1.259, 1.259, 1.78], [-1.259, 3.777, 1.78], [-3.777, 3.777, 1.78], [1.259, 1.259, 1.78], [1.259, 3.777, 1.78], [1.259, 6.294, 1.78], [-1.259, 6.294, 1.78], [3.777, 3.777, 1.78], [-1.259, 2.518, 2.67], [-1.259, 5.036, 2.67], [-3.777, 5.036, 2.67], [1.259, 2.518, 2.67], [1.259, 5.036, 2.67], [1.259, 7.553, 2.67], [-1.259, 7.553, 2.67], [3.777, 5.036, 2.67], [0.0, 0.0, 3.561], [0.0, 2.518, 3.561], [-2.518, 2.518, 3.561], [-2.518, 5.036, 3.561], [2.518, 2.518, 3.561], [2.518, 5.036, 3.561], [0.0, 5.036, 3.561], [0.0, 7.553, 3.561], [-2.517, 3.779, 4.443], [2.516, 3.775, 4.444], [-2.518, 6.293, 4.445], [2.515, 6.295, 4.446], [0.003, 6.296, 4.456], [0.002, 8.813, 4.457], [-0.001, 1.258, 4.455], [-0.003, 3.776, 4.46], [-3.759, 3.78, 5.338], [-1.272, 6.295, 5.338], [3.761, 3.776, 5.337], [1.272, 6.295, 5.338], [-1.277, 3.777, 5.334], [3.761, 6.295, 5.334], [-3.763, 6.294, 5.336], [1.272, 3.783, 5.338], [1.272, 7.556, 6.225], [-3.759, 5.04, 6.226], [-1.272, 2.516, 6.223], [1.272, 2.518, 6.223], [-1.28, 5.032, 6.225], [-1.272, 7.553, 6.229], [3.76, 5.034, 6.222], [1.268, 5.041, 6.226], [-5.038, 5.036, 7.06], [-0.003, 5.034, 7.067], [0.003, 7.561, 7.066], [-0.002, 2.52, 7.061], [2.519, 5.038, 7.165], [-2.522, 5.04, 7.17], [2.518, 7.554, 7.168], [2.515, 2.517, 7.167], [0.003, 1.259, 7.912], [-0.001, 6.297, 7.912], [0.003, 8.816, 7.912], [0.001, 3.776, 7.916], [-2.521, 3.784, 8.091], [-2.516, 6.294, 8.09], [2.518, 6.293, 8.095], [2.518, 3.781, 8.094], [-1.169, 6.296, 8.898], [1.161, 8.811, 8.901], [-1.162, 1.264, 8.904], [-1.162, 8.816, 8.898], [1.162, 6.295, 8.909], [1.168, 1.264, 8.902], [-1.165, 3.776, 8.903], [1.165, 3.776, 8.909], [-0.816, 7.553, 9.7], [0.813, 2.517, 9.725], [-4.227, 5.04, 9.71], [4.226, 5.04, 9.71], [-0.808, 5.041, 9.708], [0.797, 7.554, 9.716], [0.806, 5.036, 9.715], [-0.804, 2.521, 9.713], [3.804, 5.058, 10.717], [-1.245, 7.578, 10.708], [1.245, 7.548, 10.711], [-1.236, 2.51, 10.716], [1.239, 2.531, 10.733], [1.236, 5.051, 10.723], [-3.813, 5.06, 10.72], [-1.234, 5.039, 10.717], [2.992, 6.824, 13.44], [0.369, 9.445, 13.458], [0.279, 6.73, 13.909], [2.722, 4.138, 13.964], [-2.29, 4.157, 14.895], [0.253, 1.669, 14.979], [-1.995, 6.906, 15.37], [0.458, 4.454, 15.371], [2.392, 6.323, 16.28], [-0.126, 8.839, 16.285], [-3.238, 5.67, 17.179], [-0.778, 3.208, 17.18], [-0.46, 5.985, 17.618], [2.026, 3.436, 17.556], [-3.011, 3.434, 18.76], [-0.462, 0.946, 18.712], [-0.775, 8.244, 19.153], [1.796, 5.673, 19.153], [-2.65, 6.318, 20.063], [-0.13, 3.799, 20.063], [0.465, 9.477, 20.971], [3.032, 6.909, 20.971], [0.236, 6.679, 21.364], [2.727, 4.135, 21.417], [-2.312, 4.131, 22.504], [0.231, 1.64, 22.564], [-2.0, 6.906, 22.946], [0.464, 4.443, 22.947]]}, "structure_relaxed_in_r2scan": {"lattice_angstrom": [[5.035, 5.035, 0.0], [-5.035, 5.035, 0.0], [1.24, 3.617, 40.392]], "species": ["Zr", "Zr", "Ga", "Ga", "Zr", "Zr", "Zr", "Zr", "Ga", "Ga", "H", "H", "H", "H", "H", "H", "H", "H", "C", "C", "C", "C", "C", "C", "C", "C", "C", "C", "C", "C", "C", "C", "C", "C", "C", "C", "C", "C", "C", "C", "C", "C", "C", "C", "C", "C", "C", "C", "C", "C", "C", "C", "C", "C", "C", "C", "C", "C", "C", "C", "C", "C", "C", "C", "C", "C", "C", "C", "C", "C", "C", "C", "C", "C", "C", "C", "C", "C", "C", "C", "C", "C", "C", "C", "C", "C", "C", "C", "C", "C", "C", "C", "C", "C", "C", "C", "C", "C", "C", "C", "C", "C", "C", "C", "C", "C", "C", "C", "C", "C", "C", "C", "C", "C", "C", "C", "C", "C", "C", "C", "C", "C", "C", "C", "C", "C", "C", "C", "C", "C", "C", "C", "C", "C", "C", "C", "C", "C", "C", "C", "C", "C", "C", "C", "C", "C", "C", "C", "C", "C", "C", "C", "C", "C", "C", "C", "C", "C", "C", "C", "C", "C", "C", "C", "C", "C", "C", "C", "C", "C", "C", "C", "C", "C", "C", "C", "C", "C", "C", "C", "C", "C", "C", "C", "C", "C", "C", "C", "C", "C", "C", "C", "C", "C", "C", "C", "C", "C", "C", "C", "C", "C", "H", "H", "H", "H", "H", "H", "H", "H", "Ga", "Ga", "Zr", "Zr", "Zr", "Zr", "Ga", "Ga", "Zr", "Zr", "Ga", "Ga", "Zr", "Zr", "Zr", "Zr", "Ga", "Ga", "Zr", "Zr", "Ga", "Ga", "Zr", "Zr", "Zr", "Zr", "Ga", "Ga"], "cartesian_positions_angstrom": [[-1.416, 5.247, -16.459], [1.194, 2.635, -16.457], [0.681, 6.95, -15.571], [2.895, 4.734, -15.573], [-4.343, 4.749, -15.315], [-1.626, 2.424, -14.969], [-1.505, 7.585, -14.134], [0.564, 4.613, -14.058], [-2.117, 4.939, -13.599], [0.889, 1.934, -13.584], [-0.009, 6.272, -10.734], [-0.0, 8.828, -10.728], [2.535, 6.26, -10.738], [-2.516, 3.798, -10.738], [2.511, 3.78, -10.72], [-2.522, 6.261, -10.727], [-0.006, 1.24, -10.731], [-0.013, 3.797, -10.728], [2.523, 5.843, -9.724], [2.513, 4.22, -9.716], [-0.003, 9.261, -9.721], [0.004, 5.85, -9.722], [-2.522, 4.222, -9.73], [-2.518, 5.841, -9.718], [-0.002, 0.814, -9.724], [-0.005, 4.228, -9.721], [1.264, 6.205, -8.914], [1.251, 3.867, -8.912], [-1.257, 6.206, -8.919], [-3.777, 3.869, -8.914], [-1.265, 3.873, -8.916], [3.775, 3.866, -8.914], [-3.778, 6.21, -8.914], [3.776, 6.202, -8.909], [1.264, 7.555, -8.109], [-1.254, 2.521, -8.112], [1.26, 2.517, -8.107], [-1.25, 7.55, -8.108], [1.259, 5.039, -7.918], [-1.259, 5.041, -7.923], [3.78, 5.035, -7.916], [-3.777, 5.043, -7.923], [2.523, 7.553, -7.179], [-2.514, 7.558, -7.184], [0.002, 2.523, -7.181], [0.008, 7.558, -7.179], [-0.004, 5.047, -7.065], [-2.517, 5.04, -7.072], [2.52, 5.035, -7.069], [5.04, 5.043, -7.066], [-2.515, 3.766, -6.237], [-2.516, 6.312, -6.234], [2.522, 3.764, -6.234], [2.524, 6.308, -6.232], [-0.003, 3.766, -6.234], [0.005, 8.804, -6.233], [0.002, 1.281, -6.23], [0.002, 6.321, -6.226], [1.264, 1.279, -5.34], [-1.26, 3.766, -5.34], [1.26, 3.762, -5.345], [1.265, 8.801, -5.344], [-1.258, 6.31, -5.342], [-1.254, 8.8, -5.344], [-1.257, 1.276, -5.338], [1.262, 6.317, -5.342], [-1.261, 5.038, -4.458], [1.26, 5.04, -4.458], [3.781, 5.036, -4.456], [-3.782, 5.038, -4.457], [1.257, 2.524, -4.443], [1.263, 7.561, -4.446], [-1.258, 2.521, -4.447], [-1.261, 7.557, -4.447], [0.0, 0.0, -3.561], [0.0, 2.518, -3.561], [-2.518, 2.518, -3.561], [-2.518, 5.036, -3.561], [2.518, 2.518, -3.561], [2.518, 5.036, -3.561], [0.0, 5.036, -3.561], [0.0, 7.553, -3.561], [0.0, 1.259, -2.67], [0.0, 3.777, -2.67], [-2.518, 3.777, -2.67], [-2.518, 6.294, -2.67], [2.518, 3.777, -2.67], [2.518, 6.294, -2.67], [0.0, 6.294, -2.67], [0.0, 8.812, -2.67], [-3.777, 3.777, -1.78], [1.259, 1.259, -1.78], [-1.259, 1.259, -1.78], [-1.259, 3.777, -1.78], [-1.259, 6.294, -1.78], [3.777, 3.777, -1.78], [1.259, 3.777, -1.78], [1.259, 6.294, -1.78], [-3.777, 5.036, -0.89], [1.259, 2.518, -0.89], [-1.259, 2.518, -0.89], [-1.259, 5.036, -0.89], [-1.259, 7.553, -0.89], [3.777, 5.036, -0.89], [1.259, 5.036, -0.89], [1.259, 7.553, -0.89], [-2.518, 2.518, 0.0], [-2.518, 5.036, 0.0], [0.0, 0.0, 0.0], [0.0, 2.518, 0.0], [0.0, 5.036, 0.0], [0.0, 7.553, 0.0], [2.518, 2.518, 0.0], [2.518, 5.036, 0.0], [-2.518, 3.777, 0.89], [-2.518, 6.294, 0.89], [0.0, 1.259, 0.89], [0.0, 3.777, 0.89], [0.0, 6.294, 0.89], [0.0, 8.812, 0.89], [2.518, 3.777, 0.89], [2.518, 6.294, 0.89], [-1.259, 1.259, 1.78], [-1.259, 3.777, 1.78], [-3.777, 3.777, 1.78], [1.259, 1.259, 1.78], [1.259, 3.777, 1.78], [1.259, 6.294, 1.78], [-1.259, 6.294, 1.78], [3.777, 3.777, 1.78], [-1.259, 2.518, 2.67], [-1.259, 5.036, 2.67], [-3.777, 5.036, 2.67], [1.259, 2.518, 2.67], [1.259, 5.036, 2.67], [1.259, 7.553, 2.67], [-1.259, 7.553, 2.67], [3.777, 5.036, 2.67], [0.0, 0.0, 3.561], [0.0, 2.518, 3.561], [-2.518, 2.518, 3.561], [-2.518, 5.036, 3.561], [2.518, 2.518, 3.561], [2.518, 5.036, 3.561], [0.0, 5.036, 3.561], [0.0, 7.553, 3.561], [-2.519, 3.775, 4.45], [2.517, 3.775, 4.45], [-2.52, 6.295, 4.45], [2.515, 6.296, 4.449], [-0.0, 6.294, 4.458], [-0.002, 8.816, 4.456], [-0.001, 1.257, 4.458], [-0.0, 3.776, 4.455], [-3.766, 3.775, 5.343], [-1.274, 6.296, 5.343], [3.762, 3.776, 5.342], [1.272, 6.296, 5.343], [-1.272, 3.778, 5.341], [3.761, 6.291, 5.342], [-3.765, 6.293, 5.343], [1.271, 3.773, 5.344], [1.275, 7.552, 6.235], [-3.764, 5.034, 6.238], [-1.276, 2.519, 6.233], [1.276, 2.514, 6.235], [-1.274, 5.036, 6.234], [-1.275, 7.555, 6.236], [3.761, 5.034, 6.236], [1.274, 5.034, 6.233], [-5.038, 5.038, 7.072], [-0.0, 5.034, 7.071], [-0.0, 7.552, 7.073], [0.001, 2.517, 7.072], [2.515, 5.038, 7.184], [-2.516, 5.038, 7.184], [2.516, 7.557, 7.184], [2.517, 2.523, 7.184], [-0.001, 1.26, 7.923], [0.002, 6.292, 7.923], [0.004, 8.813, 7.922], [0.0, 3.776, 7.924], [-2.521, 3.779, 8.109], [-2.517, 6.3, 8.107], [2.517, 6.3, 8.109], [2.517, 3.777, 8.11], [-1.168, 6.295, 8.917], [1.17, 8.814, 8.922], [-1.169, 1.26, 8.913], [-1.168, 8.813, 8.916], [1.168, 6.294, 8.919], [1.17, 1.257, 8.918], [-1.172, 3.773, 8.915], [1.169, 3.779, 8.916], [-0.802, 7.554, 9.72], [0.809, 2.521, 9.716], [-4.223, 5.036, 9.731], [4.23, 5.037, 9.721], [-0.808, 5.033, 9.719], [0.818, 7.555, 9.727], [0.812, 5.034, 9.725], [-0.807, 2.516, 9.721], [3.807, 5.037, 10.73], [-1.234, 7.563, 10.727], [1.25, 7.561, 10.735], [-1.227, 2.525, 10.731], [1.242, 2.513, 10.722], [1.234, 5.039, 10.738], [-3.799, 5.034, 10.739], [-1.242, 5.028, 10.724], [3.169, 6.606, 13.529], [0.177, 9.6, 13.541], [0.49, 6.917, 13.991], [2.567, 3.963, 14.076], [-2.343, 4.085, 14.9], [0.358, 1.756, 15.25], [-1.843, 6.811, 15.509], [0.381, 4.589, 15.51], [2.465, 6.304, 16.395], [-0.124, 8.893, 16.397], [-3.098, 5.574, 17.309], [-0.856, 3.332, 17.31], [-0.359, 6.07, 17.835], [1.972, 3.367, 17.605], [-3.068, 3.362, 18.951], [-0.364, 1.03, 18.729], [-0.84, 8.348, 19.251], [1.918, 5.59, 19.251], [-2.589, 6.28, 20.163], [-0.151, 3.842, 20.163], [0.377, 9.569, 21.074], [3.138, 6.808, 21.074], [0.331, 6.762, 21.379], [2.658, 4.052, 21.593], [-2.381, 4.049, 22.49], [0.327, 1.722, 22.72], [-1.882, 6.789, 23.018], [0.359, 4.549, 23.017]]}}, {"contact_face": "(001)", "contact_strains_percent": [-2.9, -2.9], "area_angstrom2": 50.7, "formula": "C176H16Ga16Zr20", "electron_barrier_eV": 4.13, "hole_barrier_eV": 1.17, "interface_energy_J_per_m2": 2.04, "k_mesh": [4, 4, 1], "largest_force_eV_per_angstrom": 0.349, "relaxation_settled": true, "thickest_mixed_layer_angstrom": 0.0, "contact_atoms": 36, "contact_atoms_over_3.6_angstrom_from_the_semiconductors": 36, "structure_from_the_learned_potential": {"lattice_angstrom": [[5.035, 5.035, 0.0], [-5.035, 5.035, 0.0], [0.07, -3.823, 37.39]], "species": ["Zr", "Zr", "Zr", "Zr", "Ga", "Ga", "Ga", "Ga", "Zr", "Zr", "H", "H", "H", "H", "H", "H", "H", "H", "C", "C", "C", "C", "C", "C", "C", "C", "C", "C", "C", "C", "C", "C", "C", "C", "C", "C", "C", "C", "C", "C", "C", "C", "C", "C", "C", "C", "C", "C", "C", "C", "C", "C", "C", "C", "C", "C", "C", "C", "C", "C", "C", "C", "C", "C", "C", "C", "C", "C", "C", "C", "C", "C", "C", "C", "C", "C", "C", "C", "C", "C", "C", "C", "C", "C", "C", "C", "C", "C", "C", "C", "C", "C", "C", "C", "C", "C", "C", "C", "C", "C", "C", "C", "C", "C", "C", "C", "C", "C", "C", "C", "C", "C", "C", "C", "C", "C", "C", "C", "C", "C", "C", "C", "C", "C", "C", "C", "C", "C", "C", "C", "C", "C", "C", "C", "C", "C", "C", "C", "C", "C", "C", "C", "C", "C", "C", "C", "C", "C", "C", "C", "C", "C", "C", "C", "C", "C", "C", "C", "C", "C", "C", "C", "C", "C", "C", "C", "C", "C", "C", "C", "C", "C", "C", "C", "C", "C", "C", "C", "C", "C", "C", "C", "C", "C", "C", "C", "C", "C", "C", "C", "C", "C", "C", "C", "H", "H", "H", "H", "H", "H", "H", "H", "Zr", "Zr", "Ga", "Ga", "Ga", "Ga", "Zr", "Zr", "Zr", "Zr", "Ga", "Ga", "Ga", "Ga", "Zr", "Zr", "Zr", "Zr", "Zr", "Zr", "Ga", "Ga", "Ga", "Ga", "Zr", "Zr"], "cartesian_positions_angstrom": [[2.473, 7.06, -14.404], [-2.561, 5.595, -14.406], [-0.795, 8.85, -14.404], [0.695, 3.814, -14.402], [1.224, 8.842, -12.602], [-1.321, 3.808, -12.596], [2.466, 2.566, -12.582], [2.465, 5.057, -12.573], [-0.048, 1.285, -12.404], [-0.053, 6.326, -12.4], [1.237, 3.778, -9.845], [-1.224, 8.813, -9.836], [-1.231, 3.774, -9.826], [1.243, 8.809, -9.835], [1.266, 1.26, -9.824], [-1.262, 6.298, -9.818], [1.276, 6.281, -9.831], [3.765, 6.291, -9.825], [0.81, 3.777, -8.836], [-0.803, 8.811, -8.826], [-0.8, 6.292, -8.816], [0.805, 1.258, -8.824], [0.812, 8.81, -8.828], [0.814, 6.288, -8.83], [-0.81, 1.256, -8.822], [-0.805, 3.775, -8.817], [3.871, 5.032, -8.016], [1.164, 2.522, -8.021], [-3.869, 5.033, -8.018], [-1.164, 5.032, -8.01], [-1.164, 7.554, -8.016], [-1.165, 2.516, -8.014], [1.17, 5.031, -8.021], [1.163, 7.55, -8.022], [2.516, 2.516, -7.206], [-2.519, 5.032, -7.204], [2.514, 7.548, -7.209], [2.518, 5.037, -7.208], [0.007, 5.033, -7.028], [0.003, 2.516, -7.027], [0.002, 7.552, -7.026], [5.036, 5.037, -7.027], [-2.52, 6.292, -6.28], [-2.518, 3.77, -6.281], [2.518, 6.293, -6.279], [2.514, 3.778, -6.282], [0.0, 6.291, -6.179], [0.002, 3.774, -6.177], [0.0, 8.812, -6.176], [-0.003, 1.258, -6.175], [-3.762, 3.771, -5.34], [-3.763, 6.295, -5.339], [-1.274, 6.294, -5.342], [1.273, 3.776, -5.336], [1.272, 6.294, -5.339], [3.76, 6.292, -5.336], [3.76, 3.775, -5.342], [-1.272, 3.775, -5.34], [1.271, 7.551, -4.447], [1.271, 2.517, -4.448], [-1.271, 7.552, -4.45], [1.272, 5.036, -4.449], [-1.27, 5.036, -4.452], [-3.765, 5.033, -4.452], [3.764, 5.032, -4.449], [-1.271, 2.516, -4.449], [0.0, 0.0, -3.561], [0.0, 2.518, -3.561], [-2.518, 2.518, -3.561], [-2.518, 5.036, -3.561], [2.518, 2.518, -3.561], [2.518, 5.036, -3.561], [0.0, 5.036, -3.561], [0.0, 7.553, -3.561], [0.0, 1.259, -2.67], [0.0, 3.777, -2.67], [-2.518, 3.777, -2.67], [-2.518, 6.294, -2.67], [2.518, 3.777, -2.67], [2.518, 6.294, -2.67], [0.0, 6.294, -2.67], [0.0, 8.812, -2.67], [-3.777, 3.777, -1.78], [1.259, 1.259, -1.78], [-1.259, 1.259, -1.78], [-1.259, 3.777, -1.78], [-1.259, 6.294, -1.78], [3.777, 3.777, -1.78], [1.259, 3.777, -1.78], [1.259, 6.294, -1.78], [-3.777, 5.036, -0.89], [1.259, 2.518, -0.89], [-1.259, 2.518, -0.89], [-1.259, 5.036, -0.89], [-1.259, 7.553, -0.89], [3.777, 5.036, -0.89], [1.259, 5.036, -0.89], [1.259, 7.553, -0.89], [-2.518, 2.518, 0.0], [-2.518, 5.036, 0.0], [0.0, 0.0, 0.0], [0.0, 2.518, 0.0], [0.0, 5.036, 0.0], [0.0, 7.553, 0.0], [2.518, 2.518, 0.0], [2.518, 5.036, 0.0], [-2.518, 3.777, 0.89], [-2.518, 6.294, 0.89], [0.0, 1.259, 0.89], [0.0, 3.777, 0.89], [0.0, 6.294, 0.89], [0.0, 8.812, 0.89], [2.518, 3.777, 0.89], [2.518, 6.294, 0.89], [-1.259, 1.259, 1.78], [-1.259, 3.777, 1.78], [-3.777, 3.777, 1.78], [1.259, 1.259, 1.78], [1.259, 3.777, 1.78], [1.259, 6.294, 1.78], [-1.259, 6.294, 1.78], [3.777, 3.777, 1.78], [-1.259, 2.518, 2.67], [-1.259, 5.036, 2.67], [-3.777, 5.036, 2.67], [1.259, 2.518, 2.67], [1.259, 5.036, 2.67], [1.259, 7.553, 2.67], [-1.259, 7.553, 2.67], [3.777, 5.036, 2.67], [0.0, 0.0, 3.561], [0.0, 2.518, 3.561], [-2.518, 2.518, 3.561], [-2.518, 5.036, 3.561], [2.518, 2.518, 3.561], [2.518, 5.036, 3.561], [0.0, 5.036, 3.561], [0.0, 7.553, 3.561], [2.517, 3.779, 4.441], [2.515, 6.295, 4.442], [-2.52, 6.292, 4.443], [-2.518, 3.776, 4.444], [-0.001, 6.294, 4.454], [-0.001, 1.257, 4.453], [-0.002, 8.814, 4.454], [-0.001, 3.777, 4.454], [3.76, 3.779, 5.338], [3.759, 6.291, 5.336], [1.273, 3.777, 5.334], [-1.276, 6.294, 5.335], [-3.764, 6.297, 5.338], [1.272, 6.294, 5.336], [-3.764, 3.775, 5.335], [-1.274, 3.778, 5.336], [1.271, 2.52, 6.224], [1.271, 7.552, 6.226], [-1.275, 5.036, 6.225], [-1.278, 7.553, 6.223], [-1.275, 2.518, 6.222], [-3.766, 5.034, 6.224], [3.758, 5.034, 6.229], [1.274, 5.035, 6.224], [-0.002, 2.52, 7.062], [-0.004, 7.554, 7.06], [5.032, 5.036, 7.062], [0.0, 5.036, 7.063], [2.517, 7.556, 7.166], [-2.521, 5.034, 7.166], [2.514, 2.514, 7.167], [2.513, 5.033, 7.171], [-0.004, 1.26, 7.911], [-0.002, 8.813, 7.911], [-0.003, 6.296, 7.913], [-0.003, 3.777, 7.916], [2.515, 3.773, 8.093], [2.513, 6.298, 8.092], [-2.522, 6.291, 8.096], [-2.522, 3.777, 8.098], [-1.168, 6.289, 8.903], [-1.167, 8.814, 8.903], [1.161, 6.291, 8.902], [-1.171, 1.259, 8.901], [1.16, 8.816, 8.906], [1.161, 1.258, 8.907], [-1.17, 3.777, 8.906], [1.162, 3.779, 8.904], [4.225, 5.038, 9.709], [-4.23, 5.037, 9.718], [-0.81, 7.55, 9.704], [-0.82, 5.033, 9.722], [0.803, 2.517, 9.708], [0.809, 7.553, 9.71], [0.799, 5.036, 9.71], [-0.816, 2.519, 9.714], [1.273, 7.555, 10.709], [1.264, 2.508, 10.707], [-1.277, 2.525, 10.714], [3.797, 5.041, 10.717], [-1.251, 5.028, 10.729], [-3.8, 5.037, 10.723], [-1.268, 7.549, 10.705], [1.221, 5.043, 10.72], [0.013, 2.504, 13.348], [0.018, 7.537, 13.355], [-2.504, 6.272, 13.508], [-2.505, 3.78, 13.517], [3.779, 5.021, 13.532], [1.288, 5.018, 13.542], [-4.273, 5.03, 15.342], [-0.732, 5.028, 15.344], [2.542, 6.809, 15.347], [2.539, 3.238, 15.348], [-2.5, 6.271, 17.265], [3.782, 5.027, 17.255], [-2.501, 3.781, 17.266], [1.292, 5.026, 17.254], [0.016, 7.544, 17.223], [0.017, 2.51, 17.225], [-4.267, 5.028, 19.165], [-0.73, 5.025, 19.166], [2.539, 3.262, 19.167], [2.541, 6.786, 19.167], [-2.498, 6.27, 21.066], [3.784, 5.025, 21.075], [-2.499, 3.781, 21.067], [1.295, 5.025, 21.077], [0.018, 7.543, 21.118], [0.018, 2.509, 21.12]]}, "structure_relaxed_in_r2scan": {"lattice_angstrom": [[5.035, 5.035, 0.0], [-5.035, 5.035, 0.0], [0.058, -3.819, 37.497]], "species": ["Zr", "Zr", "Zr", "Zr", "Ga", "Ga", "Ga", "Ga", "Zr", "Zr", "H", "H", "H", "H", "H", "H", "H", "H", "C", "C", "C", "C", "C", "C", "C", "C", "C", "C", "C", "C", "C", "C", "C", "C", "C", "C", "C", "C", "C", "C", "C", "C", "C", "C", "C", "C", "C", "C", "C", "C", "C", "C", "C", "C", "C", "C", "C", "C", "C", "C", "C", "C", "C", "C", "C", "C", "C", "C", "C", "C", "C", "C", "C", "C", "C", "C", "C", "C", "C", "C", "C", "C", "C", "C", "C", "C", "C", "C", "C", "C", "C", "C", "C", "C", "C", "C", "C", "C", "C", "C", "C", "C", "C", "C", "C", "C", "C", "C", "C", "C", "C", "C", "C", "C", "C", "C", "C", "C", "C", "C", "C", "C", "C", "C", "C", "C", "C", "C", "C", "C", "C", "C", "C", "C", "C", "C", "C", "C", "C", "C", "C", "C", "C", "C", "C", "C", "C", "C", "C", "C", "C", "C", "C", "C", "C", "C", "C", "C", "C", "C", "C", "C", "C", "C", "C", "C", "C", "C", "C", "C", "C", "C", "C", "C", "C", "C", "C", "C", "C", "C", "C", "C", "C", "C", "C", "C", "C", "C", "C", "C", "C", "C", "C", "C", "H", "H", "H", "H", "H", "H", "H", "H", "Zr", "Zr", "Ga", "Ga", "Ga", "Ga", "Zr", "Zr", "Zr", "Zr", "Ga", "Ga", "Ga", "Ga", "Zr", "Zr", "Zr", "Zr", "Zr", "Zr", "Ga", "Ga", "Ga", "Ga", "Zr", "Zr"], "cartesian_positions_angstrom": [[2.472, 7.046, -14.537], [-2.564, 5.607, -14.534], [-0.774, 8.845, -14.538], [0.681, 3.809, -14.538], [1.24, 8.843, -12.692], [-1.332, 3.808, -12.691], [2.472, 2.578, -12.675], [2.471, 5.042, -12.675], [-0.046, 1.288, -12.427], [-0.047, 6.324, -12.426], [1.242, 3.779, -9.84], [-1.236, 8.816, -9.835], [-1.241, 3.781, -9.829], [1.257, 8.814, -9.835], [1.27, 1.26, -9.835], [-1.254, 6.292, -9.831], [1.271, 6.301, -9.838], [3.768, 6.297, -9.836], [0.814, 3.778, -8.834], [-0.803, 8.812, -8.83], [-0.798, 6.296, -8.826], [0.812, 1.26, -8.832], [0.819, 8.812, -8.832], [0.818, 6.296, -8.834], [-0.809, 1.259, -8.832], [-0.807, 3.779, -8.824], [3.872, 5.035, -8.025], [1.168, 2.519, -8.025], [-3.867, 5.035, -8.022], [-1.164, 5.038, -8.021], [-1.163, 7.554, -8.022], [-1.165, 2.518, -8.024], [1.168, 5.037, -8.026], [1.169, 7.554, -8.024], [2.52, 2.514, -7.21], [-2.515, 5.039, -7.207], [2.52, 7.551, -7.211], [2.519, 5.037, -7.214], [0.006, 5.04, -7.025], [0.002, 2.518, -7.028], [0.003, 7.551, -7.026], [5.036, 5.039, -7.024], [-2.519, 6.293, -6.282], [-2.518, 3.776, -6.286], [2.519, 6.293, -6.285], [2.519, 3.777, -6.286], [0.0, 6.296, -6.176], [0.001, 3.777, -6.179], [0.001, 8.811, -6.179], [0.002, 1.262, -6.178], [-3.762, 3.777, -5.341], [-3.762, 6.296, -5.34], [-1.274, 6.294, -5.34], [1.273, 3.777, -5.34], [1.274, 6.296, -5.339], [3.764, 6.296, -5.34], [3.765, 3.777, -5.341], [-1.272, 3.776, -5.342], [1.273, 7.555, -4.447], [1.273, 2.517, -4.449], [-1.273, 7.553, -4.449], [1.274, 5.036, -4.449], [-1.273, 5.034, -4.449], [-3.762, 5.037, -4.45], [3.762, 5.036, -4.45], [-1.274, 2.518, -4.447], [0.0, 0.0, -3.561], [0.0, 2.518, -3.561], [-2.518, 2.518, -3.561], [-2.518, 5.036, -3.561], [2.518, 2.518, -3.561], [2.518, 5.036, -3.561], [0.0, 5.036, -3.561], [0.0, 7.553, -3.561], [0.0, 1.259, -2.67], [0.0, 3.777, -2.67], [-2.518, 3.777, -2.67], [-2.518, 6.294, -2.67], [2.518, 3.777, -2.67], [2.518, 6.294, -2.67], [0.0, 6.294, -2.67], [0.0, 8.812, -2.67], [-3.777, 3.777, -1.78], [1.259, 1.259, -1.78], [-1.259, 1.259, -1.78], [-1.259, 3.777, -1.78], [-1.259, 6.294, -1.78], [3.777, 3.777, -1.78], [1.259, 3.777, -1.78], [1.259, 6.294, -1.78], [-3.777, 5.036, -0.89], [1.259, 2.518, -0.89], [-1.259, 2.518, -0.89], [-1.259, 5.036, -0.89], [-1.259, 7.553, -0.89], [3.777, 5.036, -0.89], [1.259, 5.036, -0.89], [1.259, 7.553, -0.89], [-2.518, 2.518, 0.0], [-2.518, 5.036, 0.0], [0.0, 0.0, 0.0], [0.0, 2.518, 0.0], [0.0, 5.036, 0.0], [0.0, 7.553, 0.0], [2.518, 2.518, 0.0], [2.518, 5.036, 0.0], [-2.518, 3.777, 0.89], [-2.518, 6.294, 0.89], [0.0, 1.259, 0.89], [0.0, 3.777, 0.89], [0.0, 6.294, 0.89], [0.0, 8.812, 0.89], [2.518, 3.777, 0.89], [2.518, 6.294, 0.89], [-1.259, 1.259, 1.78], [-1.259, 3.777, 1.78], [-3.777, 3.777, 1.78], [1.259, 1.259, 1.78], [1.259, 3.777, 1.78], [1.259, 6.294, 1.78], [-1.259, 6.294, 1.78], [3.777, 3.777, 1.78], [-1.259, 2.518, 2.67], [-1.259, 5.036, 2.67], [-3.777, 5.036, 2.67], [1.259, 2.518, 2.67], [1.259, 5.036, 2.67], [1.259, 7.553, 2.67], [-1.259, 7.553, 2.67], [3.777, 5.036, 2.67], [0.0, 0.0, 3.561], [0.0, 2.518, 3.561], [-2.518, 2.518, 3.561], [-2.518, 5.036, 3.561], [2.518, 2.518, 3.561], [2.518, 5.036, 3.561], [0.0, 5.036, 3.561], [0.0, 7.553, 3.561], [2.52, 3.774, 4.445], [2.518, 6.296, 4.443], [-2.519, 6.298, 4.444], [-2.517, 3.774, 4.444], [-0.002, 6.292, 4.455], [-0.001, 1.258, 4.455], [-0.0, 8.814, 4.455], [0.001, 3.778, 4.455], [3.762, 3.776, 5.342], [3.76, 6.294, 5.34], [1.276, 3.777, 5.34], [-1.276, 6.292, 5.338], [-3.762, 6.295, 5.339], [1.274, 6.291, 5.336], [-3.76, 3.776, 5.342], [-1.274, 3.777, 5.342], [1.275, 2.518, 6.229], [1.276, 7.549, 6.228], [-1.275, 5.037, 6.233], [-1.275, 7.551, 6.229], [-1.274, 2.517, 6.231], [-3.76, 5.038, 6.232], [3.762, 5.036, 6.231], [1.277, 5.036, 6.232], [0.001, 2.52, 7.064], [0.001, 7.552, 7.063], [5.036, 5.037, 7.069], [0.001, 5.036, 7.068], [2.518, 7.551, 7.173], [-2.518, 5.036, 7.18], [2.517, 2.52, 7.174], [2.52, 5.034, 7.177], [-0.0, 1.264, 7.916], [-0.004, 8.808, 7.914], [0.001, 6.298, 7.916], [-0.001, 3.775, 7.917], [2.518, 3.775, 8.099], [2.519, 6.295, 8.098], [-2.518, 6.298, 8.099], [-2.52, 3.774, 8.097], [-1.169, 6.298, 8.908], [-1.17, 8.811, 8.909], [1.171, 6.294, 8.909], [-1.169, 1.259, 8.909], [1.166, 8.809, 8.906], [1.168, 1.261, 8.91], [-1.172, 3.775, 8.908], [1.17, 3.776, 8.908], [4.219, 5.034, 9.718], [-4.23, 5.034, 9.713], [-0.814, 7.554, 9.722], [-0.809, 5.037, 9.716], [0.809, 2.519, 9.72], [0.809, 7.551, 9.717], [0.814, 5.035, 9.715], [-0.814, 2.517, 9.722], [1.277, 7.552, 10.717], [1.272, 2.522, 10.72], [-1.272, 2.518, 10.725], [3.79, 5.035, 10.725], [-1.231, 5.036, 10.725], [-3.808, 5.038, 10.722], [-1.277, 7.552, 10.723], [1.24, 5.041, 10.723], [0.011, 2.506, 13.299], [0.011, 7.541, 13.298], [-2.507, 6.259, 13.551], [-2.506, 3.794, 13.552], [3.761, 5.024, 13.568], [1.298, 5.024, 13.568], [-4.297, 5.026, 15.413], [-0.715, 5.027, 15.412], [2.528, 6.824, 15.409], [2.53, 3.227, 15.412], [-2.506, 6.263, 17.281], [3.767, 5.026, 17.278], [-2.506, 3.788, 17.28], [1.292, 5.026, 17.278], [0.012, 7.544, 17.264], [0.012, 2.508, 17.262], [-4.296, 5.025, 19.185], [-0.715, 5.024, 19.185], [2.529, 3.235, 19.185], [2.53, 6.817, 19.185], [-2.506, 6.263, 21.089], [3.767, 5.026, 21.092], [-2.506, 3.788, 21.09], [1.292, 5.026, 21.093], [0.012, 7.544, 21.108], [0.012, 2.508, 21.109]]}}], "notes_on_the_results": {"notes": ["at hole barriers under 0.59 eV the Fermi level is inside r²SCAN's own valence band, whose holes may hold the barrier up", "the search could add or remove atoms at the chemical potentials given, as if from a reservoir, and the interface energy includes what that gained; had the two crystals been their only source, with pure elements left over, the same cells would give 2.22 J/m², or less if those elements reacted in turn"]}, "run_times": ["structure search with the learned potential PET-MAD, 2 runs (228 to 238 atoms): 1,711 to 1,717 s each on 16 vCPUs (AMD EPYC).", "r²SCAN relaxation in our DFT code, 2 runs (228 to 238 atoms): 230 to 873 s each on 16 vCPUs (Intel Xeon).", "r²SCAN single point in our DFT code, 2 runs (228 to 238 atoms): 607 to 704 s each on 16 vCPUs (AMD EPYC, Intel Xeon)."]}